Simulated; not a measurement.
{"formula": "HfTiO4", "space_group": "P-1", "property": "point defect", "of": {"defect": "Ce on Hf's site"}, "method": {"name": "HSE06 supercell at one k-point, with the atoms relaxed from where r²SCAN left them after a search in PBEsol, and corrected for its size, with r²SCAN's changes of energy in a larger supercell of 192 atoms", "program": "VASP 6.6.1, with our DFT code for the band gap and the permittivities, and pydefect 0.10.1 for the correction", "known_error": "Levels of a 4f shell weren't checked against measurement, but in r²SCAN Eu's lay 1.1 and 2.9 eV nearer the valence band, in two crystals, than an empirical model of spectra puts them; those tests had no larger supercell and no relaxation in the hybrid."}, "notes": ["Charges from +2 to −2 were calculated, in a supercell of 96 atoms whose images lie 10.7 Å apart. There, at one mean-value k-point, away from Γ, VASP relaxed 47 defect structures with PBEsol, and then, with r²SCAN, the best at each charge that the defect held. A relaxation stops, often at its first step in the second functional, once it is predicted to gain under 4 meV more in the first or 8 meV in the second, and that gain is counted. One that runs out of steps may have up to 50 meV left. The size correction (after Kumagai and Oba) uses a static permittivity of 18 to 30 by axis.", "Where Ce has a partly filled d or f shell, its levels are less sure, since its starting structures and spins come from semilocal functionals, and a hybrid too can misplace such a shell. Spin–orbit coupling is left out, though it is strong in the f shell of Ce.", "An electron that might trap itself beside it wasn't sought. This Ce has no valence electron left to give once the defect's charge is 0, so at +2 the further holes are on the host's atoms. Only the nearest neighbours are listed, so longer bonds may be left out.", "The remaining notes are on the crystal's structure and ground state.", "In a wide-gap oxide of Ti, V, Nb, Ta, Mo or W, the gap in r²SCAN is typically 0 to 15% below the measured edge of absorption, by our tests."], "caution": "Some of these results are doubtful; see the notes after them.", "values": {"host_band_gap_eV": 4.95, "stable_charges": [2, 0, -1], "transition_levels": [{"charges": "+2/0", "above_valence_band_eV": 0.64, "below_conduction_band_eV": 4.31}, {"charges": "0/-1", "above_valence_band_eV": 3.28, "below_conduction_band_eV": 1.67}], "capture_of_a_carrier": {"charge_before": -1, "captures": "hole", "zero_phonon_line_eV": 3.28, "relaxation_energy_eV": 0.95, "mean_phonon_energy_meV": 79, "huang_rhys_factor": 12.0, "classical_barrier_to_nonradiative_capture_eV": 1.44, "emission_peak_if_radiative_eV": 2.33, "emission_width_at_300_K_eV": 0.68}}, "structure": {"cell": {"a": 4.88, "b": 5.021, "c": 5.354, "alpha": 94.65, "beta": 92.22, "gamma": 94.22}, "sites": [["Hf", "2i", 0.0248, 0.2801, 0.2184], ["Ti", "2i", 0.473, 0.2427, 0.6911], ["O", "2i", 0.218, 0.0831, 0.8826], ["O", "2i", 0.2474, 0.5915, 0.0779], ["O", "2i", 0.2557, 0.524, 0.5628], ["O", "2i", 0.291, 0.0434, 0.3849]], "relaxed_in": "r²SCAN", "starting_structure": "an ordered model of a disordered alloy, made by putting other elements into a structure from the Materials Project or the Crystallography Open Database and relaxing it with the learned potential PET-OMat"}, "ground_state": {"method": "r²SCAN", "program": "our DFT code", "energy_above_hull_meV_per_atom": 16, "magnetic_order": "none"}, "notes_on_the_results": {"notes": ["VASP then relaxed the perfect cell and four of the defect's structures in HSE06, on the same lattice. The perfect cell's atoms moved by up to 0.02 Å, which gained 0.07 eV, and the defect's structures were given the same moves beforehand. The valence-band top is the perfect cell's highest level, moved by r²SCAN's step from its k-point to the true top. The gap of 4.95 eV is HSE06's by our DFT code on r²SCAN's structure, plus the 0.04 eV by which relaxing widened it at the cell's k-point. These values leave out spin–orbit coupling, which hardly changes the ground state's gap.", "With r²SCAN, VASP also relaxed the states that are stable or nearly so in a larger supercell, of 192 atoms whose images lie 13.5 Å apart, and corrected them likewise. That changed their energies by +0.06 eV at +2, 0.00 eV at +1, −0.03 eV at 0 and −0.09 eV at −1. HSE06 wasn't run in that cell, and its energies at those charges are given the same changes.", "As the Fermi level rises through the gap, the defect's charge goes from +2 to 0, then −1. (+2/0) lies 0.64 eV above the valence-band top and 4.31 eV below the conduction-band bottom. It takes more than one electron at once (negative U), and there the charge +1 lies 0.16 eV higher. (0/−1) lies 3.28 eV above the valence-band top and 1.67 eV below the conduction-band bottom.", "Counting from the valence-band top, the study from r²SCAN's energies, in HSE06's gap of 4.91 eV on r²SCAN's structure, has (+2/0) at 0.53 eV; (0/−1) at 3.49 eV.", "At a charge of 0, it has 7 O at 2.14 to 2.47 Å, where Hf had 7 O at 2.04 to 2.33 Å. At a charge of −1, with one unpaired electron and 95% of the atoms' spin on one Ce, it has 7 O at 2.25 to 2.53 Å, where Hf had 7 O at 2.04 to 2.33 Å. At a charge of +2, it has 7 O at 2.14 to 2.47 Å, where Hf had 7 O at 2.04 to 2.33 Å, and lies 0.3 Å off the site, and one O atom has moved 1.2 Å off its site, and two O have formed a bond of 1.45 Å.", "The defect's own relaxation in HSE06 gained 0.07 eV at +2, 0.04 eV at +1, 0.01 eV at 0 and 0.05 eV at −1.", "At a charge of −1 the defect can capture a hole from the valence-band top, which frees 3.28 eV. The atoms then move, by 1.4 amu^½ Å in mass-weighted distance, and give 0.95 eV to phonons, so the emission peaks at 2.33 eV. Of that relaxation, 0.28 eV is the correction for the cell's size, mostly for the ions' polarisation beyond it. The motion and its forces are only those within the cell. By the forces that set off that motion, the phonons' mean energy is 79 meV, and so the Huang–Rhys factor is 12. That makes the band 0.64 eV wide at half its height in the cold, and 0.68 eV at 300 K. The two states' parabolas cross 1.4 eV up, which is the classical barrier to capture without light. Any error in HSE06's gap passes into these energies. Stiff modes rule the phonons' mean energy, so the Huang–Rhys factor is a lower bound. This isn't the light of a transition within Ce's own d or f shells, which wasn't calculated. In our one test, HSE06 put the emission of C in GaN 0.6 eV too low.", "In the study in r²SCAN, the last hole at a charge of +2 is bound hardly more deeply, if at all, than one that traps itself in the perfect crystal, which gains 0.48 eV with its self-interaction avoided. So it may belong or pass to the host, and that charge may not be stable. In such a compound of Ti, HSE06's gap may be too wide as well as too narrow, and the levels' depths err with it."]}, "run_times": {"this_property": ["Our DFT code, r²SCAN single point (12 atoms, 80 k-points): 9 s on 4 vCPUs (Intel Xeon 6975P-C).", "Our DFT code, HSE06 single point with band energies (12 atoms, 48 k-points, bands at 8 k-points): 93 s on 16 vCPUs (AMD EPYC).", "Our DFT code, r²SCAN single point with band energies (12 atoms, 160 k-points, bands at 4 k-points): 17 s on 4 vCPUs (Intel Xeon 6975P-C).", "Our DFT code, r²SCAN DFPT Γ-point phonons, permittivity and Born charges with their ground state (12 atoms, 80 k-points, further k-points of its own for the field's response): 1.7 min on 4 vCPUs (Intel Xeon Platinum 8488C).", "pydefect, finite-size charge corrections, 61 runs: 2 to 4 s each on 4 vCPUs, summing to 2.5 min.", "Its runs, timed or not, include those on the perfect crystal, and the semilocal search for the defect's structures."]}}